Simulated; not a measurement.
{"formula": "Cs2Sb", "space_group": "Pnma", "property": "the gap and the moments in a hybrid functional", "method": {"name": "a hybrid functional, starting from the crystal as relaxed in r²SCAN+rVV10", "program": "dft", "settings": {"hybrid": "r2SCANh"}, "run_in": "r²SCANh", "as_run": ["The DFT code calculated the crystal as relaxed in r²SCAN+rVV10, with no atom moved, in r²SCANh, which has 10% exact exchange at every range, with the rest of exchange and correlation from r²SCAN."], "in_general": "Bands and any moments are made self-consistent in the hybrid from the ground state's magnetic order, with atoms held and without spin–orbit coupling. The less a crystal screens, the more exact exchange it needs. In our tests against 125 nonmagnetic solids' measured gaps, HSE06 was mostly nearer where PBE0 gave under 5 eV, which averaged 0.5 too wide. PBE0 was nearer above. Beyond 6.5 eV both fell short. The DFT code gives the levels and the moments, and our own scripts find the band edges among them."}, "notes": ["The DFT code calculated the crystal as relaxed in r²SCAN+rVV10, with no atom moved, in r²SCANh, which has 10% exact exchange at every range, with the rest of exchange and correlation from r²SCAN."], "values": {"band_gap_by_r²SCANh_in_eV": 1.04}, "structure": {"cell": {"a": 16.051, "b": 6.346, "c": 11.129}, "sites": [["Cs", "4c", 0.0048, 0.25, 0.1727], ["Cs", "4c", 0.207, 0.25, 0.9123], ["Cs", "4c", 0.255, 0.25, 0.245], ["Cs", "4c", 0.4416, 0.25, 0.918], ["Sb", "4c", 0.1665, 0.25, 0.569], ["Sb", "4c", 0.347, 0.25, 0.5959]], "relaxed_in": "r²SCAN+rVV10", "starting_structure": "a measured one from the Crystallography Open Database"}, "notes_on_the_results": {"notes": ["Band gap (r²SCANh): 1.04 eV, indirect, from a point near k = (0.37, 0.26, 0) to Γ. At their nearest, the two edges' k-points lie 0.30 Å⁻¹ apart. The least direct gap is 1.15 eV, at Γ. r²SCAN+rVV10's own gap is 0.59 eV, and its least direct gap is 0.70 eV. Here k is in the reciprocal axes of the conventional cell."]}, "run_times": {"this_calculation": ["r²SCANh single point (24 atoms, 4 k-points): 10 s on 32 vCPUs (AMD EPYC).", "r²SCANh single point with band energies (24 atoms, 4 k-points, bands at 7 k-points): 63 s on 32 vCPUs (AMD EPYC).", "Together these used 39 vCPU-minutes."]}}